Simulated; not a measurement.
{"material": "amorphous Ge₄₂Te₅₈", "family": "infrared chalcogenide glasses", "design": {"base": "Te", "second": "Ge", "second_percent": 42, "third": null, "third_percent": 0, "fourth": null, "fourth_percent": 0}, "nominal_atomic_percent": {"Ge": 42.0, "Te": 58.0}, "method": "One cell of this glass, which learned potentials quenched from the melt and DFT then relaxed. One cell's values scatter about the glass's. The melts were cooled under a load, which was chosen to bring six trial glasses near their measured densities. So fast a quench leaves more disorder than a real glass has, and the composition may really crystallise or unmix. VASP then calculated the cells in r²SCAN+rVV10 at one k-point, without spin. A learned potential proposes how the ions follow a strain or a field, and directions in which it slides are pinned. That can leave one cell's modulus a fifth too high. The moduli are Voigt's averages, an upper bound. Neighbours are counted within 0.4 Å of the sum of their covalent radii but not across four-membered rings, and their means are over the atoms. The mean bond length averages each kind of bond's median. The formation energy is from the elements' crystals and molecules, with no correction. The electrons' responses are plain r²SCAN's. The spectrum is of independent electrons on a finer mesh, with the empty bands raised by HSE06's shift. Tauc's line is fitted where α is 100,000 to 400,000 per cm. The index is at 1550 nm, from that spectrum alone. The index leaves out the defects' absorption, below the Tauc gap or under 0.25 eV in r²SCAN. A nearly gapless cell's index can be a fifth from the others'.", "check_against_measurements": {"summary": "Against measurements on chalcogenide films and glasses, this method's mean error, and its root-mean-square error in a change, were: density 3% low and 4% (32 cases, and 1 with no value); Young's modulus 14% low and 20% (32 cases); index 7% high and 11% (18 cases); dielectric constant κ 4% high and 24% (8 cases, and 2 with no value); Tauc gap 22% low and 29% (27 cases). Over amorphous materials of all sorts, they were 1% high and 2% for 50 bond lengths, and 1% high and 13% for 53 coordination numbers. Between like materials the Tauc gap did no better than predicting no change. There were too few cases to judge dielectric constant κ. No formation energy or thermal conductivity was compared.", "properties": {"density": {"bar": "met", "least_change_taken_as_resolved": "10%"}, "Young's modulus": {"bar": "missed, with an error in a change of 20%, against a bar of 13% and 44% for predicting no change", "least_change_taken_as_resolved": "22%"}, "refractive index": {"bar": "missed, with an error in a change of 11%, against a bar of 3.5% and 22% for predicting no change", "least_change_taken_as_resolved": "13%"}, "mean bond length": {"bar": "missed, with an error in a change of 2.7% among films, against a bar of 2% and 22% for predicting no change", "least_change_taken_as_resolved": "4%"}, "mean coordination number": {"bar": "missed, with an error in a change of 13% (15% among films), against a bar of 10% and 69% for predicting no change", "least_change_taken_as_resolved": "17%"}}, "failed": {"Tauc gap, between like materials": "an error in a change of 29%, against a bar of 9% and 24% for predicting no change"}}, "atoms_in_the_cell": {"Ge": 42, "Te": 58}, "density_g_per_cm3": 5.353, "youngs_modulus_gpa": 25.054, "mean_coordination": 2.88, "mean_bond_length_angstrom": 2.673, "formation_energy_ev_per_atom": 0.06, "refractive_index": 4.423, "bulk_modulus_gpa": 17.458, "shear_modulus_gpa": 9.936, "electronic_dielectric_constant": 15.403, "hse06_gap_between_levels_at_gamma_ev": 0.722, "failures": [], "structure_from_the_learned_potential": {"cubic_cell_side_angstrom": 14.788, "positions_angstrom": {"Ge": [[0.901, 9.58, 14.256], [0.139, 2.779, 11.29], [8.383, 7.435, 0.704], [1.058, 12.044, 2.277], [8.866, 1.187, 8.99], [9.203, 10.199, 13.807], [1.689, 11.726, 11.103], [5.568, 10.622, 4.856], [13.431, 14.506, 9.877], [7.406, 6.457, 2.814], [13.444, 13.843, 13.277], [14.147, 6.957, 1.624], [11.179, 7.127, 12.779], [7.561, 7.605, 6.753], [2.286, 5.214, 13.863], [10.928, 14.506, 1.472], [12.816, 3.616, 3.593], [0.011, 4.842, 2.705], [8.07, 13.267, 2.714], [4.025, 3.307, 2.073], [4.644, 10.23, 8.785], [3.785, 5.333, 3.609], [0.413, 8.986, 4.656], [5.064, 13.973, 7.363], [4.163, 13.444, 1.718], [1.696, 8.003, 8.054], [6.061, 13.056, 5.335], [3.176, 13.535, 10.165], [12.424, 12.873, 4.859], [8.688, 6.837, 8.832], [9.389, 10.649, 4.91], [9.33, 3.014, 1.598], [14.333, 1.5, 7.121], [3.449, 1.02, 12.216], [5.224, 6.869, 6.958], [5.722, 2.992, 8.458], [6.668, 6.859, 12.35], [13.273, 6.692, 14.062], [12.855, 1.065, 4.024], [6.504, 13.714, 9.397], [10.521, 3.211, 9.037], [8.767, 14.267, 0.263]], "Te": [[9.04, 13.321, 9.001], [0.669, 1.322, 4.842], [5.555, 13.542, 14.333], [1.771, 7.916, 1.29], [9.085, 7.196, 4.679], [12.155, 5.745, 10.779], [2.511, 9.275, 10.289], [11.542, 10.954, 6.541], [6.631, 1.26, 10.596], [12.274, 14.71, 7.505], [11.102, 4.902, 1.972], [9.467, 12.672, 13.047], [1.409, 3.403, 1.023], [10.357, 9.083, 1.113], [6.988, 10.752, 2.606], [3.784, 1.387, 7.289], [8.681, 13.302, 5.441], [11.964, 0.814, 11.686], [10.552, 9.404, 11.737], [2.095, 5.542, 8.78], [6.724, 9.015, 14.088], [3.46, 8.635, 6.199], [1.409, 5.786, 4.679], [13.827, 12.081, 10.988], [13.824, 3.954, 7.931], [9.827, 3.597, 6.4], [8.977, 5.755, 13.504], [5.078, 7.576, 2.959], [12.854, 8.213, 3.485], [7.328, 8.482, 10.339], [0.796, 0.82, 13.041], [11.093, 12.132, 2.585], [12.436, 5.116, 5.814], [14.63, 8.146, 12.368], [8.269, 4.53, 9.954], [5.401, 11.949, 10.942], [4.994, 1.599, 14.327], [11.163, 7.471, 8.616], [8.964, 1.967, 14.028], [3.54, 10.992, 2.358], [1.76, 14.471, 1.615], [9.746, 1.17, 3.363], [3.12, 12.266, 7.679], [4.818, 4.718, 14.698], [1.008, 0.704, 9.171], [2.742, 11.231, 13.465], [7.528, 10.201, 6.948], [7.513, 1.79, 6.758], [4.686, 6.472, 9.479], [14.23, 8.87, 7.211], [13.272, 0.84, 1.354], [13.28, 4.223, 13.268], [5.149, 4.61, 5.766], [5.718, 0.009, 3.383], [7.189, 3.848, 2.897], [0.158, 11.831, 4.708], [2.757, 3.568, 11.615], [13.972, 11.116, 0.669]]}}, "structure_relaxed_by_dft": {"cubic_cell_side_angstrom": 14.8, "positions_angstrom": {"Ge": [[0.903, 9.63, 14.249], [0.152, 2.765, 11.257], [8.358, 7.371, 0.707], [1.042, 12.189, 2.261], [8.809, 1.214, 8.987], [9.178, 10.212, 13.918], [1.7, 11.671, 11.058], [5.559, 10.61, 4.849], [13.605, 14.563, 9.8], [7.363, 6.413, 2.818], [13.423, 13.806, 13.169], [14.167, 7.096, 1.662], [11.249, 7.149, 12.824], [7.551, 7.554, 6.8], [2.284, 5.201, 13.898], [10.881, 14.588, 1.4], [12.805, 3.685, 3.585], [14.768, 4.959, 2.711], [8.312, 13.155, 2.766], [3.914, 3.214, 2.092], [4.707, 10.209, 8.791], [3.682, 5.285, 3.655], [0.462, 9.15, 4.681], [5.053, 13.94, 7.383], [4.247, 13.443, 1.827], [1.683, 8.028, 8.106], [6.086, 13.037, 5.348], [3.179, 13.504, 10.17], [12.294, 12.857, 4.883], [8.705, 6.848, 8.87], [9.321, 10.431, 4.817], [9.3, 3.029, 1.679], [14.465, 1.542, 6.988], [3.492, 0.963, 12.254], [5.221, 6.823, 7.066], [5.65, 2.982, 8.433], [6.754, 6.805, 12.304], [13.345, 6.728, 14.11], [12.909, 1.136, 3.881], [6.505, 13.682, 9.418], [10.487, 3.253, 9.05], [8.583, 14.248, 0.279]], "Te": [[9.059, 13.332, 9.017], [0.779, 1.412, 4.687], [5.743, 13.504, 14.465], [1.812, 8.019, 1.298], [9.067, 7.155, 4.698], [12.21, 5.751, 10.795], [2.634, 9.219, 10.364], [11.57, 10.731, 6.346], [6.574, 1.241, 10.607], [12.413, 14.709, 7.41], [11.08, 4.925, 1.952], [9.295, 12.7, 13.055], [1.327, 3.432, 1.023], [10.29, 9.056, 1.258], [7.001, 10.789, 2.577], [3.731, 1.349, 7.144], [8.743, 13.188, 5.457], [11.972, 0.756, 11.555], [10.684, 9.509, 11.926], [2.038, 5.501, 8.791], [6.675, 8.94, 14.139], [3.518, 8.648, 6.293], [1.352, 5.844, 4.736], [13.852, 12.08, 10.9], [13.857, 3.979, 7.857], [9.839, 3.555, 6.397], [9.067, 5.723, 13.529], [5.049, 7.535, 3.044], [12.896, 8.406, 3.54], [7.391, 8.538, 10.374], [0.795, 0.773, 12.971], [10.981, 12.124, 2.386], [12.318, 5.13, 5.832], [14.648, 8.2, 12.352], [8.176, 4.532, 9.925], [5.393, 11.939, 11.005], [5.034, 1.6, 14.416], [11.184, 7.461, 8.65], [8.762, 1.943, 14.126], [3.465, 11.01, 2.374], [1.915, 14.547, 1.552], [9.799, 1.162, 3.406], [3.086, 12.184, 7.715], [4.84, 4.65, 14.775], [1.232, 0.776, 9.021], [2.749, 11.276, 13.453], [7.546, 10.18, 6.913], [7.416, 1.726, 6.75], [4.573, 6.409, 9.58], [14.3, 9.124, 7.257], [13.17, 0.997, 1.171], [13.33, 4.245, 13.301], [5.098, 4.581, 5.808], [5.758, 0.035, 3.487], [7.19, 3.819, 3.019], [0.13, 12.001, 4.703], [2.783, 3.513, 11.701], [14.004, 11.228, 0.599]]}}, "run_times": ["melt and quench on a learned NEP in LAMMPS, and an anneal on PET-MAD-S 1.6, 6 runs (100 atoms): 656 to 902 s each on 4 vCPUs (Intel Xeon).", "r²SCAN+rVV10 relaxation in VASP, 6 runs (100 atoms): 395 to 958 s each on 16 vCPUs (AMD EPYC, Intel Xeon).", "r²SCAN response to a field in VASP (100 atoms): 2,610 s on 16 vCPUs (AMD EPYC).", "r²SCAN+rVV10 force constants in VASP (100 atoms): 658 s on 16 vCPUs (Intel Xeon).", "r²SCAN+rVV10 elastic constants in VASP, 6 runs (100 atoms): 773 to 1,177 s each on 16 vCPUs (AMD EPYC, Intel Xeon).", "HSE06 levels in VASP, 4 runs (100 atoms): 123 to 243 s each on 16 vCPUs (AMD EPYC, Intel Xeon).", "r²SCAN optical spectrum in VASP, 4 runs (100 atoms): 327 to 457 s each on 16 vCPUs (AMD EPYC, Intel Xeon).", "r²SCAN response to a field in VASP, with no result, 3 runs: 69 to 143 s each on 16 vCPUs (AMD EPYC, Intel Xeon)."]}